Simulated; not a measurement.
{"formula": "CrGe2F6", "space_group": "C2/c", "property": "magnetic ordering temperature, exchange couplings and magnons", "method": {"name": "r²SCAN+U+rVV10 (U = 1 eV on Cr) fit to collinear orders' energies, with a classical Monte Carlo", "program": "The DFT code and UppASD 6.0.2", "known_error": "On oxides and fluorides with a U it was mostly too low, and came within a quarter of the measured ordering temperature for 7 of 9 in our first test but only 1 of 11 in a second, where it gave 0.1 to 2 times the measured one, and it was far too high for a ferromagnetic iodide."}, "notes": ["The couplings are from the energies of collinear orders, with the relaxed crystal held. 14 runs were made, in cells of up to 36 atoms. The k-meshes have 24 to 45 points.", "The magnons are from linear spin-wave theory without anisotropy.", "The Curie–Weiss temperature is much rougher than an ordering temperature, and can have the wrong sign where couplings compete.", "A coupling's neighbours are the number of such pairs that an atom of its first site has, on average.", "With the same couplings, quantum spins S would have mean-field and Curie–Weiss temperatures (S + 1)/S times as large as these classical ones.", "With a U the couplings and magnons may still be too strong. Classical spins order too low, which can hide that in the temperature.", "The remaining notes are on the crystal's structure and ground state.", "In our tests on five chlorides and bromides, the gap in r²SCAN with a U was up to 1.5 eV too narrow. We have tested no fluoride, whose gap may be several eV too narrow.", "r²SCAN+U+rVV10 can choose the wrong magnetic order, or give one to a crystal that really has none."], "caution": "The crystal's structure or ground state is in some doubt; see the notes after the results.", "values": {"neel_temperature_K": 1.5, "mean_field_temperature_K": 3.5, "curie_weiss_temperature_K": -3.9, "model_keeps_the_order": true, "magnon_bandwidth_meV": 0.45, "fastest_magnon_speed_km_per_s": 0.18, "slowest_magnon_speed_km_per_s": 0.11, "mean_spins_with_what_they_induce_μB": {"Cr": 4.0}, "chief_couplings": [{"pair": "Cr–Cr", "distance_Å": 3.24, "neighbours": 2, "spins": "opposed", "J_meV": -0.41}, {"pair": "Cr–Cr", "distance_Å": 5.35, "neighbours": 2, "spins": "parallel", "J_meV": -0.01}, {"pair": "Cr–Cr", "distance_Å": 5.79, "neighbours": 2, "spins": "opposed", "J_meV": -0.06}, {"pair": "Cr–Cr", "distance_Å": 7.02, "neighbours": 2, "spins": "opposed", "J_meV": -0.01}, {"pair": "Cr–Cr", "distance_Å": 7.11, "neighbours": 4, "spins": "parallel", "J_meV": -0.01}]}, "structure": {"cell": {"a": 9.329, "b": 10.723, "c": 5.35, "beta": 108.26}, "sites": [["Cr", "4e", 0, 0.0852, 0.25], ["Ge", "8f", 0.1483, 0.3738, 0.1315], ["F", "8f", 0.1173, 0.3457, 0.4515], ["F", "8f", 0.1267, 0.0712, 0.6209], ["F", "8f", 0.1467, 0.1998, 0.1011]], "relaxed_in": "r²SCAN+U+rVV10 (U = 1 eV on Cr)", "starting_structure": "a calculated one from the Alexandria database"}, "ground_state": {"method": "r²SCAN+U+rVV10", "program": "dft", "energy_above_hull_meV_per_atom": 176, "magnetic_order": "antiferromagnetic"}, "notes_on_the_results": {"notes": ["They are fitted to E = −Σ J e·e over pairs of unit vectors, so a positive J favours parallel spins. There are 5 couplings, out to 7.1 Å, which take in those of longer bonds. The fit misses the energies by 0.01 meV per spin, where those energies span 0.96 meV per spin.", "All of one atom's couplings add up to: Cr +0.90 meV. In such a sum each counts as positive where it favours this order. In the model, parallel spins lie 0.96 meV per spin above this order, with the structure held.", "In the model this order is stable against every small turn, so no spiral, canting or other order lies lower.", "The remaining notes are on the crystal's structure and ground state.", "The crystal's relaxation moved far from the starting structure.", "Another structure of this formula, one from Alexandria in space group P-1, lies 45 meV per atom below the crystal."]}, "run_times": {"this_property": ["r²SCAN+U+rVV10 single point, 14 runs (spin-polarised): from 9 s (18 atoms, 45 k-points) to 22 s (36 atoms, 24 k-points) on 16 vCPUs (AMD EPYC), summing to 3.6 min.", "UppASD, classical Heisenberg Monte Carlo temperature scan with the model's ground state and spin waves (2 spins and 12 couplings per cell, supercells of some thousands of spins): 35 s on 16 vCPUs (AMD EPYC).", "Together these used 67 vCPU-minutes."]}}